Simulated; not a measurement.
{"title": "A matched pair for the selective deposition of Ru: Ru(PhEt)(Et-chd), with no inhibitor, on Ru(0001) and on dried SiO₂", "precursor": "Ru(PhEt)(Et-chd) [(1-ethyl-1,4-cyclohexadiene)(ethylbenzene)ruthenium]", "co-reactant": "H₂ [hydrogen]", "series": ["Selective deposition: each precursor, with no inhibitor, on two surfaces. The first is bare Ru(0001), and the second is dried amorphous SiO₂, with strained, exposed Si and 1.4 free OH per nm²", "Selective deposition: Ru(PhEt)(Et-chd) [(1-ethyl-1,4-cyclohexadiene)(ethylbenzene)ruthenium], with no inhibitor, on two surfaces. The first is bare Ru(0001), and the second is each member in turn"], "method": "Plane-wave PAW DFT, on periodic slabs. Learned potentials quenched any glass and proposed the poses and paths, and r²SCAN+rVV10 refined the lowest, so it gives the structures, bond lengths and charges. The other functionals' energies are single points on those structures, with hybrids only where the slab has a gap. A lower pose or path may exist, and only a few sorts of first reaction were searched.", "known_errors": "Such calculations failed our test of whether they predict a measured selectivity. A kinetic rule, which we fixed beforehand, turned their energies into a call of growth on one surface, on the other, or with no selectivity. It was right for 22 of 50 published cases (44%), where always saying “no selectivity” is right for 25. Of the 25 selective cases it got 6 and had 3 backwards, and it called 9 of the other 25 selective. Where all the functionals agreed it was right for 19 of 38. On 24 further cases it got 11, as does that same guess. This tests the slabs, the energies and that rule together, and says nothing of any one energy's accuracy. The simpler comparisons of rates that are given here weren't tested themselves, and neither they nor the methods' agreement should be read as a forecast of whether or where a film grows. Each surface is one small, ideal patch, which is taken to stay as it is. A rate is that of the most reactive site that was found, however scarce, so a face with few such sites can seem as reactive as one with many. Steps, grain boundaries, dirt, later reactions, the precursor's decomposition in the gas and the growth of nuclei are left out, so a ratio of first steps' rates isn't a film's selectivity. This method's transition states missed our check against measurements: r²SCAN+rVV10 put 18 of 19, mostly of small molecules on silicon and metals, lower against the gas than experiments do, and was off by 0.38 eV on average (76% of their mean size, or 3.7 decades in a rate at 250 °C), and rev-vdW-DF2 by 0.30 eV (59%). A second check judged r²SCAN+rVV10's mean errors by pass marks that we fixed beforehand. Its measurements are mostly of small molecules, and its desorptions mostly of weakly bound ones, near 200 K. The 55 free-energy barriers to desorption from metals were 22% off, mostly too high, which passes, but is no better than guessing one value for all (rev-vdW-DF2 was 30% off, mostly too low, and misses). Without Au and Ag r²SCAN+rVV10's error is 32%, which would miss. The 31 on bare oxides and graphite were 18% off, which passes (rev-vdW-DF2 was 29% off, and misses). The 20 prefactors of desorption were 1.5 decades off, mostly too high, which only just passes, but is no better than guessing one value for all. The 16 free-energy barriers to a first reaction on metals were 26% off, mostly too low, which misses (rev-vdW-DF2 was 26% off, mostly too low, and misses). The 14 free-energy barriers to a layer's decomposition on metals were 51% off, mostly too high, which misses, and is no better than guessing one value for all (rev-vdW-DF2 was 50% off, and misses). The worst was four times too high, in a perfect layer that left its fragments no free site, and 3 more layers gave no value. The 10 chances that a precursor reacts at a collision were 4.2 decades off, too high in 8, which misses, and is no better than guessing one value for all (rev-vdW-DF2 was 4.0 decades off, too high in 8, and misses). About half of those references are our estimates from the dose that saturates a face, whereas the calculation is for its best site. The 12 chances that H₂ or CH₄ reacts at a collision with a metal were 1.6 decades off, too high in 12, which passes (rev-vdW-DF2 was 1.0 decades off, too high in 10, and passes). The 43 full layers' densities were 27% off, which misses. On metals the outcome was right for 42 of 43 molecules that react on heating, and 18 of 27 that leave whole, which misses. Another 5 of its slowest cases hadn't ended. No rate was checked for a precursor of Mo, Ru or Hf, on a native oxide, or for any precursor on a layer. The dried SiO₂ slab isn't in its lowest form. The values here count from the slab as it was prepared, unless they say otherwise. ", "definitions": "Energies are electronic ones, in eV, with no zero-point term. A binding energy, a top and a reaction energy count from the surface and the molecule apart, and are negative where they lie lower. A reaction's top is its highest saddle, or what stands in for one, and its products may lie higher still. Its barrier is that top above the whole molecule's bound state, as it's given. No barrier was searched between that state and the gas or a path's start, so the desorption barrier is taken as the binding's size. A reaction's values are those of the site where its path was followed, and its product may lie lower at another. A table of the fastest reaction's rates takes each method's own fastest at each temperature. A star marks what is bound to the surface, and ·H a molecule or ligand that has taken up a hydrogen.", "rates": {"about": "Rates are by transition-state theory, from each named method's energies on r²SCAN+rVV10's structures, with a value for each temperature. The spread is the range of the methods' logarithms. rev-vdW-DF2 and optB88-vdW are close kin, so their agreement shows little. Gases are ideal, with their translation, rigid rotation, symmetry number and spin. Calculated vibrations are r²SCAN+rVV10's harmonic ones, of the whole molecule and of the surface's light atoms that it engages. A small imaginary one counts as real, and any under 50 cm⁻¹ is raised to that. Estimated vibrations come from a rule of ours, which turns a gas's rigid motions into soft vibrations and is fitted to calculated ones, so their prefactors are only typical ones. On 919 calculated states, most of them outside that fit, it misses the free energy's thermal part by 12% on average (about 13-fold in a rate at 280 °C), and by far more with bulky ligands, so it's shifted to match a like calculated state where there is one. Every site is taken to cover 0.2 nm², to match the calculated one, to ignore its neighbours and to trap each molecule that strikes it while it's empty. Desorption follows from that by detailed balance. “At once” marks a constant over kT/h, about 10¹³ s⁻¹, where this theory fails and no spread is given. A reaction's rate is how fast an unreacted site is converted for good, if that were its only reaction. A product can fall back until its by-product leaves, or until a further step uses it up, which is assumed to take a second. Only the time that a site spends unreacted is counted, so a rate can exceed that step's. An H atom that splits off an arriving molecule on a metal is assumed not to return. The rate includes the wait for a molecule, so it can't exceed the collisions, and methods that all reach that limit may still differ on the barrier. Tunnelling, other conformers and a weakly bound molecule's free gliding are left out, so the spread isn't the whole error. These are single steps on an ideal face, and not rates of growth.", "celsius": [150, 250, 350], "pressures_Pa": {"precursor": 10, "co-reactant": 100}}, "surfaces": {"Ru(0001)": {"is": "bare Ru(0001)", "work_function_eV": {"r²SCAN+rVV10": 5.15}}, "dried SiO₂": {"is": "dried amorphous SiO₂, with strained, exposed Si and 1.4 free OH per nm²", "note": "This is one patch of 1.5 nm² of one glass, whose sites differ from each other and from other patches'. It has strained small rings, and hollows about 5 Å deep. Its two silanols are a vicinal pair, with no hydrogen bond. One top Si is strongly flattened, and may be unusually reactive.", "slab's_band_edges_from_the_vacuum_eV": {"r²SCAN+rVV10": {"highest_filled": -8.0, "lowest_empty": -2.2}, "HSE06-D3(BJ)": {"highest_filled": -8.93, "lowest_empty": -2.02}}}}, "precursor_on_the_clean_surfaces": {"Ru(0001)": {"cell": "1.01 nm², 64 atoms before the gas, 3×3 k-points and 510 eV", "doubts": ["Some of these results are doubtful; see the notes after them."], "whole_molecule": {"held_by": "4 bonds between its Ru and the face's Ru and 4 bonds between its C and the face's Ru", "shortest_distances_Å": {"its Ru to the face's Ru": 2.38, "its C to the face's Ru": 2.14}, "its_most_stretched_bond": "Ru–C, by 91%", "bader_charge_of_the_bound_molecule_e": -0.54, "binding_energy_eV": {"r²SCAN+rVV10": -3.4, "rev-vdW-DF2": -2.82, "optB88-vdW": -2.79, "spread": "0.61 eV (18%)"}, "vibrations": "calculated", "desorption": {"log10_prefactor_per_second_at_250_C": 18.6, "log10_rate_constant_per_second": {"r²SCAN+rVV10": [-23.3, -15.2, -9.8], "rev-vdW-DF2": [-16.3, -9.6, -5.1], "optB88-vdW": [-16.0, -9.3, -4.9], "spread": [7.3, 5.9, 4.9]}}}, "fastest_reaction_by_r²SCAN+rVV10_at_250_C": {"equation": "Ru(PhEt)(Et-chd) → Ru(PhEt)* + Et-chd*", "doubts": ["Some of these results are doubtful; see the notes after them."], "sort": "scission of its Ru–Et-chd bond", "lengths_at_its_top_Å": {"Ru–C, parting": 2.86}, "bader_charge_of_the_gas's_atoms_at_its_end_e": -0.43, "barrier_eV": {"r²SCAN+rVV10": 1.29, "rev-vdW-DF2": 1.16, "optB88-vdW": 0.97, "spread": "0.32 eV (25%)"}, "reaction_energy_eV": {"r²SCAN+rVV10": -4.92, "rev-vdW-DF2": -4.2, "optB88-vdW": -4.24, "spread": "0.72 eV (15%)"}, "vibrations": "calculated", "log10_prefactor_per_second_at_250_C": 14.5, "notes_on_the_results": {"doubts": ["Its saddle is that of one stage of the reaction, and wasn't joined to the reactants and the product, so a higher one may lie on the way.", "On its path the molecule comes near its periodic image, so the values include that contact."]}}, "log10_rate_of_the_fastest_reaction_per_site_per_second": {"r²SCAN+rVV10": [-2.0, 1.2, 3.3], "rev-vdW-DF2": [-0.3, 2.5, 3.9], "optB88-vdW": [1.9, 3.9, 4.1], "spread": [3.9, 2.7, 0.8]}, "notes_on_the_results": {"doubts": ["The bound molecule comes within 2.3 Å of its periodic image, so its energy includes that contact.", "The bound molecule has a bond far longer than in the gas (Ru–C, by 91%), so it's only loosely called whole. Its binding, and the barriers that count from it, are those of a molecule that has already opened or partly come apart."]}}}, "co_reactant_on_the_clean_surface": {"Ru(0001)": {"cell": "1.01 nm², 64 atoms before the gas, 3×3 k-points and 510 eV", "doubts": ["Some of these results are doubtful; see the notes after them."], "whole_molecule": {"held_by": "2 bonds between its H and the face's Ru", "shortest_distances_Å": {"its H to the face's Ru": 1.7}, "its_most_stretched_bond": "H–H, by 28%", "bader_charge_of_the_bound_molecule_e": -0.07, "binding_energy_eV": {"r²SCAN+rVV10": -0.68, "rev-vdW-DF2": -0.51, "optB88-vdW": -0.43, "spread": "0.25 eV (37%)"}, "vibrations": "calculated", "desorption": {"log10_prefactor_per_second_at_250_C": 14.7, "log10_rate_constant_per_second": {"r²SCAN+rVV10": [7.1, 8.5, 9.5], "rev-vdW-DF2": [9.1, 10.2, 10.9], "optB88-vdW": [10.1, 11.0, 11.6], "spread": [3.0, 2.5, 2.1]}}}, "fastest_reaction_by_r²SCAN+rVV10_at_250_C": {"equation": "H₂ → H* + H*", "doubts": ["Some of these results are doubtful; see the notes after them."], "sort": "scission of its H–H bond", "lengths_at_its_top_Å": {"H–H, parting": 1.17}, "bader_charge_of_the_gas's_atoms_at_its_end_e": -0.56, "barrier_eV": {"r²SCAN+rVV10": 0.02, "rev-vdW-DF2": 0.03, "optB88-vdW": 0.04, "spread": "0.02 eV"}, "top_eV": {"r²SCAN+rVV10": -0.66, "rev-vdW-DF2": -0.48, "optB88-vdW": -0.38, "spread": "0.28 eV (42%)"}, "reaction_energy_eV": {"r²SCAN+rVV10": -1.38, "rev-vdW-DF2": -1.17, "optB88-vdW": -1.04, "spread": "0.34 eV (25%)"}, "vibrations": "calculated", "notes_on_the_results": {"doubts": ["By r²SCAN+rVV10 at 250 °C its H could return within a second, so its rate holds only if that H is carried off."]}}, "log10_rate_of_the_fastest_reaction_per_site_per_second": {"r²SCAN+rVV10": [6.3, 6.2, 6.2], "rev-vdW-DF2": [6.3, 6.2, 6.2], "optB88-vdW": [6.3, 6.2, 6.2], "spread": [0.0, 0.0, 0.0]}, "notes_on_the_results": {"doubts": ["The bound molecule has a bond far longer than in the gas (H–H, by 28%), so it's only loosely called whole."]}}}, "comparison": {"about": "These are calculated steps on ideal slabs, and no forecast of whether or where a film grows, even where the methods agree. A rule that we built on such steps called 22 of 50 published cases of selective deposition rightly (44%), where always saying “no selectivity” gets 25. What follows comes from the same states as the rates above. The precursor's uptake is how often an empty site gains it for at least a second. Where the bound molecule stays that long, every collision is assumed to count, less any that a calculated saddle before that state turns back. Otherwise it's the collisions times the chance of its likeliest reaction that leaves its central atom there. It has a range where a product can fall back or carry that atom off, or where the whole molecule, if it ignored its neighbours, would fill most sites but leaves within a second, as the further step that uses that state up takes a second or no time. Where r²SCAN+rVV10 has a by-product leave within that second, its calculated exit is the further step, and gives no range.", "log10_of_the_precursor's_uptake_on_Ru(0001)_over_that_on_dried SiO₂": {"r²SCAN+rVV10": ["9.3 to 11.9", "8.8 to 13.5", "8.4 to 14.5"], "rev-vdW-DF2": ["10.7 to 13.8", "9.9 to 15.0", "9.3 to 15.8"], "optB88-vdW": ["5.3 to 8.2", "5.5 to 10.5", "5.6 to 12.0"], "spread": [5.6, 4.5, 3.8]}, "at_250_C": "By r²SCAN+rVV10, on Ru(0001) the precursor binds by 3.4 eV and stays, and is assumed to be taken up at every collision, which is an upper limit, as any barrier on its way in is left out. On Ru(0001) its bound state already has a bond far longer than in the gas, and so is partly reacted. On dried SiO₂ the precursor is taken up by reacting (O–H* + Ru(PhEt)(Et-chd) → O–Ru(PhEt)(Et-chd·H)*), at about 10^-9 s⁻¹, or at about 10^-5 s⁻¹ if that product, which can fall back, is used up at once. On dried SiO₂ that reaction may have an easier way than the one that is given, so the rate may be too low. On dried SiO₂ the uptake leaves out one more reaction, which has no sound top, and is probably slower. Its calculated uptake is at least tenfold faster on Ru(0001) by all 3 methods."}}